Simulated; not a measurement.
{"formula": "Na3Cr2US6", "space_group": "C2/m", "property": "electric field gradients and quadrupole couplings", "method": {"name": "r²SCAN", "program": "dft", "known_error": "In our tests on 74 crystals, none a known magnet or with a U, 83 quadrupole couplings lay typically 10% from the measured ones, but small ones can be far off, and in four salts with nearly degenerate d orbitals Fe's Mössbauer splittings were mostly 1.6 to 3 times too large."}, "notes": ["The gradients are for atoms at rest. Vzz is the tensor's principal value of largest size. A coupling is the size of eQVzz/h, for the isotope's tabulated quadrupole moment Q (Stone, IAEA, INDC(NDS)-0833, 2021). A site's number counts its element's sites in the structure's order.", "Spin–orbit coupling is left out, which can move the gradients at and beside U. In our tests it moved some heavy elements' by next to nothing, and Bi's in Bi₂Se₃ by over half.", "The gradients are those of the magnetic state, whose order, uneven filling of the orbitals or slight distortion can give a site a gradient or an asymmetry that the structure's symmetry forbids. Where it makes a site's atoms differ, the largest is given. An NQR line leaves out the hyperfine field of that order, which would split it.", "The remaining notes are on the crystal's structure and ground state.", "A partly filled 5f shell has several states in r²SCAN, and a calculation can end in one that is up to 0.1 eV per atom above the lowest, with another gap and another ranking of the magnetic orders.", "The ground state's moments on uranium are the spins alone, without the orbital moments that spin–orbit coupling brings. The real moments on uranium, and their order, may be quite different, or they may vanish.", "r²SCAN puts the filled 5f levels of uranium too high and the empty ones too low, which can close a gap, and then makes its magnetic order unreliable.", "r²SCAN can give a metal moments that are too large, or that the real one lacks, and can choose the wrong order.", "r²SCAN puts the magnetic metals Cr, Fe and Co too low in energy beside many of their compounds, so this crystal's energy above the hull may be too high."], "caution": "Some of these results are doubtful; see the notes after them.", "structure": {"cell": {"a": 6.447, "b": 11.172, "c": 6.961, "beta": 108.13}, "sites": [["Na", "2a", 0, 0, 0], ["Na", "4g", 0, 0.3373, 0], ["Cr", "4h", 0, 0.1671, 0.5], ["U", "2d", 0, 0.5, 0.5], ["S", "4i", 0.2129, 0, 0.7142], ["S", "8j", 0.2512, 0.3205, 0.7135]], "relaxed_in": "r²SCAN", "starting_structure": "a calculated one from the Alexandria database"}, "values": {"sites": {"Na1": {"Vzz_1e21_V_per_m2": -0.96, "asymmetry": 0.15, "Vzz_axis": "towards a neighbouring S", "isotope": "23Na", "quadrupole_coupling_size_MHz": 2.41, "highest_NQR_line_MHz": 1.21}, "Na2": {"Vzz_1e21_V_per_m2": -0.61, "asymmetry": 0.72, "Vzz_axis": "at 41° to its shortest bond (to S)", "isotope": "23Na", "quadrupole_coupling_size_MHz": 1.53, "highest_NQR_line_MHz": 0.83}, "Cr": {"Vzz_1e21_V_per_m2": -0.27, "asymmetry": 0.02, "isotope": "53Cr", "quadrupole_coupling_size_MHz": 0.994, "highest_NQR_line_MHz": 0.497}, "U": {"Vzz_1e21_V_per_m2": null}, "S1": {"Vzz_1e21_V_per_m2": -6.15, "asymmetry": 0.21, "isotope": "33S", "quadrupole_coupling_size_MHz": 10.3, "highest_NQR_line_MHz": 5.2}, "S2": {"Vzz_1e21_V_per_m2": -6.25, "asymmetry": 0.24, "isotope": "33S", "quadrupole_coupling_size_MHz": 10.5, "highest_NQR_line_MHz": 5.29}}}, "ground_state": {"method": "r²SCAN", "program": "dft", "energy_above_hull_meV_per_atom": 26, "magnetic_order": "ferromagnetic", "kind_of_order_is_decided_in_this_method": false}, "notes_on_the_results": {"notes": ["In 10²¹ V/m², Vzz comes out as +5.93 (asymmetry 0.18) at U. That isn't given as a value, since the f shell may be partly filled, and this calculation can't be relied on for which of its orbitals are filled.", "At Cr, S1 and S2, a coarser mesh of k-points may change the gradient by up to a quarter, or by 0.04 × 10²¹ V/m² where it is small.", "The remaining notes are on the crystal's structure and ground state.", "The magnetic order is undecided, since the lowest states are too close to rank with confidence.", "The ground state's bands, in r²SCAN, touch or overlap only slightly, and that functional can close a real gap.", "Spin–orbit coupling takes the ground state's density of states at the Fermi level from 0.08 to 0.11 per eV per atom."]}, "run_times": {"this_property": ["r²SCAN single point with electric field gradients, 2 runs (12 atoms, spin-polarised): 93 s (448 k-points) and 3.1 min (900 k-points) on 16 vCPUs (Intel Xeon)."]}}